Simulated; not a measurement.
{"formula": "KAgZrSeS2", "space_group": "P2_1/m", "property": "orbital make-up of the electronic states", "method": {"name": "r²SCAN, with Löwdin's projections of the states", "program": "our DFT code", "known_error": "In our tests on 61 crystals, our DFT code and VASP agreed within 0.05 eV on a centre and 1 point on a share nine times in ten, but another choice of orbitals often changes a share by 10 to 60% of itself, and typically moves a centre by 0.1 eV, or by 0.3 for an early metal's d and 0.7 for a metal's p."}, "notes": ["Our DFT code projects the states on free atoms' orbitals, made orthogonal by Löwdin's method, and our own script averages over energy, so counts and shares are approximate.", "A shell's centre is the mean energy of the middle 80% of its filled states, over all its element's atoms, and its marks are the means around their 10% and 90% points. Its count includes its share of the bonds, so a formally empty shell has one too.", "Energies are from the valence-band top, and states are counted down to −12 eV, or −17 for K 3p, Zr 4d, Se 4p and S 3p. A shell may have gaps between its marks, so its centre is a mean and needn't be a level. Weight in a distant band can pull a mark far out, and the centre too.", "The shares of the highest filled and the lowest empty state are means over any states that are degenerate with them. Those within 0.3 eV can differ, since a flatter band nearby can outweigh that state.", "The rest of the states lies in shells that aren't named, such as most elements' outer s, or in no orbital, as between the atoms. Most metals' empty p shells aren't projected on, so their neighbours' counts and shares take in part of that weight.", "These states are calculated without spin–orbit coupling, which would split Se 4p.", "The remaining notes are on the crystal's structure and ground state.", "r²SCAN puts Cu's and Ag's filled d levels too high, so such a compound's gap is typically 0.6 to 1.1 eV too narrow, and can close."], "structure": {"cell": {"a": 8.313, "b": 3.88, "c": 9.579, "beta": 108.85}, "sites": [["K", "2e", 0.2264, 0.25, 0.2522], ["Ag", "2e", 0.0742, 0.25, 0.6056], ["Zr", "2e", 0.6814, 0.25, 0.1544], ["Se", "2e", 0.7272, 0.25, 0.4424], ["S", "2e", 0.1224, 0.25, 0.8756], ["S", "2e", 0.5398, 0.25, 0.8666]], "relaxed_in": "r²SCAN", "starting_structure": "a calculated one from the Open Quantum Materials Database"}, "values": {"filled_shells": {"K 3p": {"electrons_per_atom": 6.0, "centre_eV": -14.2, "lower_mark_eV": -14.3, "upper_mark_eV": -13.9}, "Ag 4d": {"electrons_per_atom": 9.8, "centre_eV": -4.46, "lower_mark_eV": -5.5, "upper_mark_eV": -2.4}, "Zr 4d": {"electrons_per_atom": 2.6, "centre_eV": null, "lower_mark_eV": null, "upper_mark_eV": -1.7}, "Se 4p": {"electrons_per_atom": 4.8, "centre_eV": -2.59, "lower_mark_eV": -5.0, "upper_mark_eV": -0.8}, "S 3p": {"electrons_per_atom": 4.8, "centre_eV": -3.19, "lower_mark_eV": -4.9, "upper_mark_eV": -1.6}}, "shares_within_0.3_eV_of_the_valence_band_top_percent": {"Se 4p": 68, "Ag 4d": 15, "Zr 4d": 12, "S 3p": 3, "the rest": 2}, "shares_within_0.3_eV_of_the_conduction_band_bottom_percent": {"Zr 4d": 76, "S 3p": 11, "Se 4p": 2, "Ag 4d": 1, "the rest": 11}, "shares_of_the_highest_filled_state_percent": {"Se 4p": 70, "Ag 4d": 14, "Zr 4d": 11, "S 3p": 4, "the rest": 1}, "shares_of_the_lowest_empty_state_percent": {"Zr 4d": 76, "S 3p": 10, "the rest": 13}}, "ground_state": {"method": "r²SCAN", "program": "our DFT code", "energy_above_hull_meV_per_atom": 0, "magnetic_order": "none"}, "notes_on_the_results": {"notes": ["Part of Zr 4d lies far down, among the s bands, which pull its lower mark down to −10.1 eV, and can pull its centre too, which comes out at −3.90 eV, so neither is given as a value.", "The highest energy at which K 3p holds most of the states is −14.07 eV, and the next band begins 0.25 eV above that."]}, "run_times": {"this_property": ["Our DFT code, r²SCAN single point with density of states (12 atoms, 128 k-points, 588-point k-mesh for the density of states): 51 s on 16 vCPUs (Intel Xeon)."]}}